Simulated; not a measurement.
{"formula": "WMo2Cl12", "space_group": "P-31m", "property": "magnetocrystalline anisotropy and orbital moments", "method": {"name": "r²SCAN with spin–orbit coupling, in the projected form, by second variation", "program": "dft", "known_error": "On insulators with first-row d³ or high-spin d⁵ ions in our tests, it missed the measured anisotropy by up to 0.35 meV per magnetic atom. On eight of those in the DFT code, second variation missed by up to 0.13 meV, which was half of that crystal's measured value, and gave the wrong sign for one with a tiny anisotropy. r²SCAN has no unique form for spins that can tilt. On 60 random magnets with small cells, in the DFT code but with older PAW data and coarser k-meshes, the spin–orbit part in its multicollinear form, which we trust less, differed from the projected form's by a median of 21%, and had the other sign for 6. In the projected form, second variation came within 10% of self-consistent runs for 56 of the 58 of those that had both."}, "notes": ["Spin–orbit coupling is added to the collinear state by second variation. In r²SCAN the spin moments within atomic spheres are Mo ±2.01 μB. This calculation leaves out the U, so its moments and gap differ from the ground state's. Without spin–orbit coupling, and on a rough k-mesh, the gap is about 0.7 eV.", "With so heavy an element, second variation can be a third off a self-consistent result.", "With 4d and 5d ions we have set three insulators against measurements, whose sizes are uncertain by a factor of two or three. For SrRu₂O₆ and NaOsO₃ r²SCAN gave the measured easy axis, but a smaller size, by up to about five times, or fifteen with canting left out. For (NH₄)₂ReF₆, with rubidium standing in for its ammonium, it gave about twice the size that a powder's susceptibility suggests, and the other sign.", "The anisotropy is for 0 K, and includes the dipolar energy. We haven't tested the orbital moments against measurements.", "The remaining notes are on the crystal's structure and ground state.", "r²SCAN+U+rVV10 can choose the wrong magnetic order, or give one to a crystal that really has none."], "caution": "The crystal's structure or ground state is in some doubt; see the notes after the results.", "values": {"anisotropy_constant_MJ_per_m3": 0.062, "anisotropy_energy_meV_per_magnetic_atom": 0.072, "easy_axis": "c", "direction_is_clear_of_the_known_error": false, "orbital_moments_μB": {"spins along c": {"Mo": -0.051}, "spins along [1 −1 0]": {"Mo": -0.048}}}, "structure": {"cell": {"a": 6.156, "c": 11.384}, "sites": [["W", "1a", 0, 0, 0], ["Mo", "2d", "1/3", "2/3", 0.5], ["Cl", "6k", 0.3048, 0, 0.1162], ["Cl", "6k", 0.343, 0, 0.6247]], "relaxed_in": "r²SCAN+U+rVV10 (U = 3 eV on W and 2.7 eV on Mo)", "starting_structure": "a calculated one, made by putting other elements into a structure from the Materials Project or the Crystallography Open Database and relaxing it with the learned potential PET-OMat"}, "ground_state": {"method": "r²SCAN+U+rVV10", "program": "dft", "energy_above_hull_meV_per_atom": 0, "magnetic_order": "antiferromagnetic"}, "notes_on_the_results": {"notes": ["In the calculated order, spins are opposed in all of the Mo–Mo pairs at 3.55 Å. The real crystal's pattern can be another.", "The easy axis comes out as c. Spins at right angles to it, along [1 −1 0], cost 0.072 meV per magnetic atom more, so K = 0.062 MJ/m³, to within about 0.002 from the k-points and their smearing. In our tests on insulators semilocal functionals have missed by as much as this K, so which direction is easiest is in some doubt.", "In meV per magnetic atom, the energy along [1 −1 0] less that along c is made of +0.058 from spin–orbit coupling in second variation and +0.013 from the dipolar fields between the atoms (without a sample's shape). Half the change in each element's spin–orbit energy is W +0.019, Mo +0.037, Cl +0.007. That splits what two elements cause together equally between them, and would add up to the first part if second order were exact.", "Orbital moments are means over a site's atoms, projected on orthogonalised (Löwdin) atomic orbitals, in second variation, and positive where parallel to the atom's spin.", "The dipolar part is summed over the spin density of the run without spin–orbit coupling. It leaves out each atom's field on itself, taking an atom to be all the points that lie nearest to it.", "In its projected form, r²SCAN sees the spin density only along the direction that is being tested, so a tilt of the spins away from that direction has no exchange field.", "The finest k-mesh has 384 points, with a smearing of 0.05 eV. The directions are compared by their free energies at that smearing. The PAW data and the cutoff, of 495 eV, are the defaults of the DFT code.", "The remaining notes are on the crystal's structure and ground state.", "A U works against bonds between atoms of Mo or W, and favours moments in their place. In this crystal, atoms of Mo or W have moments, and their polyhedra share edges or faces. Not all such neighbours really bond. But if these do, their moments, their couplings and the gap may be false, and a form with shorter bonds may be more stable.", "The gap in r²SCAN+U+rVV10 may be too narrow, but a U on Mo or W can also open a gap in a crystal that is really a metal."]}, "run_times": {"this_property": ["r²SCAN single point, 2 runs (15 atoms, spin-polarised): 20 s (32 k-points) and 24 s (48 k-points) on 4 vCPUs (Intel Xeon).", "NumPy and SciPy, dipolar sum over the spin density: 16 s on 4 vCPUs (Intel Xeon).", "r²SCAN single point with force-theorem magnetic anisotropy, continued from the converged state (15 atoms, 48 k-points, 384-point k-mesh for the non-self-consistent bands, spin-polarised): 2.6 min on 4 vCPUs (Intel Xeon).", "Together these used 14 vCPU-minutes."]}}